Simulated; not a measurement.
{"formula": "ScTiRu2", "space_group": "P4/mmm", "property": "electric field gradients and quadrupole couplings", "method": {"name": "r²SCAN", "program": "dft", "known_error": "In our tests on 74 crystals, 83 quadrupole couplings of various elements lay typically 10% from the measured ones, and within 25% four times in five, though small ones can be far off."}, "notes": ["The gradients are for atoms at rest. Vzz is the tensor's principal value of largest size. A coupling is the size of eQVzz/h, for the isotope's tabulated quadrupole moment Q (Stone, IAEA, INDC(NDS)-0833, 2021)."], "caution": "Some of these results are doubtful; see the notes after them.", "values": {"sites": {"Sc": {"Vzz_1e21_V_per_m2": 0.7, "asymmetry": 0.0, "Vzz_axis": "along c", "isotope": "45Sc", "quadrupole_coupling_size_MHz": 3.73, "highest_NQR_line_MHz": 0.799}, "Ti": {"Vzz_1e21_V_per_m2": -0.67, "asymmetry": 0.0, "isotope": "49Ti", "quadrupole_coupling_size_MHz": 4.01, "highest_NQR_line_MHz": 0.86}, "Ru": {"Vzz_1e21_V_per_m2": -1.26, "asymmetry": 0.4, "isotope": "101Ru", "quadrupole_coupling_size_MHz": 14.1, "highest_NQR_line_MHz": 4.09}}}, "structure": {"cell": {"a": 4.423, "c": 3.118}, "sites": [["Sc", "1a", 0, 0, 0], ["Ti", "1c", 0.5, 0.5, 0], ["Ru", "2e", 0, 0.5, 0.5]], "relaxed_in": "r²SCAN", "starting_structure": "a calculated one from the Alexandria database"}, "ground_state": {"method": "r²SCAN", "program": "dft", "energy_above_hull_meV_per_atom": 28, "magnetic_order": "none"}, "notes_on_the_results": {"notes": ["At Ti and Ru, a coarser mesh of k-points may change the gradient by up to a quarter, or by 0.04 × 10²¹ V/m² where it is small.", "The remaining notes are on the crystal's structure and ground state.", "The crystal lies 28 meV per atom above another structure of this formula, one from OQMD in space group P4/mmm too but with its atoms arranged differently."]}, "run_times": {"this_property": ["r²SCAN single point with electric field gradients (4 atoms, 16,200 k-points): 8 s on 16 vCPUs (AMD EPYC).", "r²SCAN single point with electric field gradients (4 atoms, 6,084 k-points): 45 s on 4 vCPUs (Intel Xeon).", "Together these used 5.1 vCPU-minutes."]}}